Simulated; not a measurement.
{"formula": "Rb3ZnBr5", "space_group": "Pnma", "property": "Bader charges", "method": {"name": "r²SCAN+rVV10, with Bader's analysis of the density", "program": "our DFT code", "known_error": "In our tests on over 100 crystals, our DFT code's and VASP's mean charges of an element differed by 0.01 e in the median, and by about 0.3 e at most, in perchlorates, where our DFT code's match a calculation with all the electrons."}, "notes": ["Sites are numbered by element in the order of the structure's list, and are given only where an element's atoms differ by 0.05 e or more.", "A Bader charge is not an oxidation state: in a salt it's usually smaller, and in an alloy it also counts how the atoms share the space.", "Our own script averages the atoms' charges, and gives any maximum of the density on a bond between two like atoms of a non-metal or metalloid to those atoms.", "The remaining notes are on the crystal's structure and ground state.", "The gap of a halide in r²SCAN+rVV10 is typically 25 to 35% too narrow, by our tests."], "structure": {"cell": {"a": 8.946, "b": 10.442, "c": 13.182}, "sites": [["Rb", "4c", 0.0844, 0.25, 0.0473], ["Rb", "8d", 0.0825, 0.0168, 0.3281], ["Zn", "4c", 0.1898, 0.25, 0.607], ["Br", "4c", 0.1339, 0.25, 0.7849], ["Br", "4c", 0.3299, 0.25, 0.2658], ["Br", "4c", 0.4614, 0.25, 0.9904], ["Br", "8d", 0.1874, 0.5547, 0.0632]], "relaxed_in": "r²SCAN+rVV10", "starting_structure": "a calculated one from the Materials Project"}, "values": {"mean_charges_e": {"Rb": 0.85, "Zn": 1.0, "Br": -0.71}, "charges_of_unlike_sites_e": {"Br1": -0.68, "Br2": -0.83, "Br3": -0.69, "Br4": -0.68}, "mean_basin_volumes_Å3": {"Rb": 28.7, "Zn": 13.0, "Br": 41.5}}, "ground_state": {"method": "r²SCAN+rVV10", "program": "our DFT code", "energy_above_hull_meV_per_atom": 0, "magnetic_order": "none"}, "run_times": {"this_property": ["Our DFT code, r²SCAN+rVV10 single point with Bader charges (36 atoms, 36 k-points): 35 s on 16 vCPUs (AMD EPYC)."]}}